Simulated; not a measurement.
{"formula": "HfO2", "space_group": "P2_1/c", "property": "point defect", "of": {"defect": "Ag on Hf's site"}, "method": {"name": "HSE06 supercell at one k-point, with the atoms relaxed from where r²SCAN left them after a search in PBEsol, and corrected for its size, with r²SCAN's changes of energy in a larger supercell of 144 atoms", "program": "VASP 6.6.1, with our DFT code for the band gap and the permittivities, and pydefect 0.10.1 for the correction", "known_error": "Twelve levels of V to Ni in five semiconductors, none an oxide or halide, lay 0.2 eV too near the valence band on average and up to 0.75; those tests had no larger supercell, no relaxation in the hybrid and no 4d or 5d guest. This method failed a later check on impurities of many sorts, though it would have passed without the cases in Ge. It missed 11 of 52 measured levels, and we allowed at most a fifth. With each missed one put at a band edge, it was off by 17% of the gap on average, and a guess of mid-gap by 24%. That leaves out 54 more, which it hadn't settled or hadn't been run for. Of the 33 in hosts other than Ge it missed 2, and was off by 9%, against that guess's 24%."}, "notes": ["Charges from +1 to −3 were calculated, in a supercell of 72 atoms whose images lie 9.5 Å apart. There, at one mean-value k-point, away from Γ, VASP relaxed 53 defect structures with PBEsol, and then, with r²SCAN, the best at each charge that the defect held. A relaxation stops, often at its first step in the second functional, once it is predicted to gain under 4 meV more in the first or 8 meV in the second, and that gain is counted. One that runs out of steps may have up to 50 meV left. The size correction (after Kumagai and Oba) uses a static permittivity of 15 to 20 by axis.", "Where Ag has a partly filled d or f shell, its levels are less sure, since its starting structures and spins come from semilocal functionals, and a hybrid too can misplace such a shell.", "Each charge's spin was chosen at a k-point that splits degenerate levels, and in PBEsol unless another came close there, so a higher one may be the true one. Only the nearest neighbours are listed, so longer bonds may be left out.", "The remaining notes are on the crystal's structure and ground state.", "The gap in r²SCAN is typically 20 to 30% too narrow, by our tests."], "caution": "Some of these results are doubtful; see the notes after them.", "structure": {"cell": {"a": 5.115, "b": 5.181, "c": 5.296, "beta": 99.48}, "sites": [["Hf", "4e", 0.2238, 0.0419, 0.2918], ["O", "4e", 0.0519, 0.7424, 0.5216], ["O", "4e", 0.4302, 0.1667, 0.6556]], "relaxed_in": "r²SCAN", "starting_structure": "a measured one from the Crystallography Open Database"}, "values": {"host_band_gap_eV": 5.72, "stable_charges": [1, 0, -1, -2, -3], "transition_levels": [{"charges": "+1/0", "above_valence_band_eV": 0.55, "below_conduction_band_eV": 5.17}, {"charges": "0/-1", "above_valence_band_eV": 0.81, "below_conduction_band_eV": 4.91}, {"charges": "-1/-2", "above_valence_band_eV": 1.99, "below_conduction_band_eV": 3.72}, {"charges": "-2/-3", "above_valence_band_eV": 2.84, "below_conduction_band_eV": 2.87}], "capture_of_a_carrier": {"charge_before": -2, "captures": "electron", "zero_phonon_line_eV": 2.87, "relaxation_energy_eV": 1.28, "mean_phonon_energy_meV": 64, "huang_rhys_factor": null, "classical_barrier_to_nonradiative_capture_eV": 0.5, "emission_peak_if_radiative_eV": 1.6, "emission_width_at_300_K_eV": 0.73}}, "ground_state": {"method": "r²SCAN", "program": "our DFT code", "energy_above_hull_meV_per_atom": 0, "magnetic_order": "none"}, "notes_on_the_results": {"notes": ["VASP then relaxed the perfect cell and five of the defect's structures in HSE06, on the same lattice. The perfect cell's atoms moved by up to 0.01 Å, which gained 0.02 eV, and the defect's structures were given the same moves beforehand. The valence-band top is the perfect cell's highest level, moved by r²SCAN's step from its k-point to the true top. The gap of 5.72 eV is HSE06's by our DFT code on r²SCAN's structure, plus the 0.03 eV by which relaxing widened it at the cell's k-point. These values leave out spin–orbit coupling, which hardly changes the ground state's gap.", "With r²SCAN, VASP also relaxed the states that are stable or nearly so in a larger supercell, of 144 atoms whose images lie 12.4 Å apart, and corrected them likewise. That changed their energies by +0.05 eV at +1, +0.05 eV at 0, +0.03 eV at −1, 0.00 eV at −2 and −0.03 eV at −3. HSE06 wasn't run in that cell, and its energies at those charges are given the same changes.", "As the Fermi level rises through the gap, the defect's charge goes from +1 to 0, then −1, then −2, then −3. (+1/0) lies 0.55 eV above the valence-band top and 5.17 eV below the conduction-band bottom. (0/−1) lies 0.81 eV above the valence-band top and 4.91 eV below the conduction-band bottom. (−1/−2) lies 1.99 eV above the valence-band top and 3.72 eV below the conduction-band bottom. (−2/−3) lies 2.84 eV above the valence-band top and 2.87 eV below the conduction-band bottom.", "Counting from the valence-band top, the study from r²SCAN's energies, in HSE06's gap of 5.69 eV on r²SCAN's structure, has (+1/0) at 0.85 eV; (0/−1) at 1.11 eV; (−1/−2) at 2.19 eV; (−2/−3) at 3.02 eV.", "At a charge of −3, it has 7 O at 2.26 to 2.50 Å, where Hf had 7 O at 2.04 to 2.25 Å. At a charge of −2, with one unpaired electron and 52% of the atoms' spin on one Ag, it has 4 O at 2.07 to 2.23 Å, where Hf had 7 O at 2.04 to 2.25 Å (of which 3 O are now 2.67 to 2.79 Å away), and lies 0.5 Å off the site. At a charge of −1, it has 4 O at 1.95 to 2.03 Å, where Hf had 7 O at 2.04 to 2.25 Å (of which 3 O are now 2.82 to 2.96 Å away), and lies 0.7 Å off the site. At a charge of 0, with one unpaired electron and 65% of the atoms' spin on one O and one Ag, it has 6 O at 1.96 to 2.27 Å, where Hf had 7 O at 2.04 to 2.25 Å (of which 1 O is now 2.79 Å away), and lies 0.3 Å off the site. At a charge of +1, it has 6 O at 1.96 to 2.14 Å, where Hf had 7 O at 2.04 to 2.25 Å (of which 1 O is now 2.81 Å away), and lies 0.3 Å off the site.", "The defect's own relaxation in HSE06 gained 0.06 eV at +1, 0.05 eV at 0, 0.02 eV at −1, 0.01 eV at −2 and 0.01 eV at −3.", "At a charge of −2 the defect can capture an electron from the conduction-band bottom, which frees 2.87 eV. The atoms then move, by 5.0 amu^½ Å in mass-weighted distance, and give 1.28 eV to phonons, so the emission peaks at 1.60 eV. Of that relaxation, 0.37 eV is the correction for the cell's size, mostly for the ions' polarisation beyond it. The motion and its forces are only those within the cell. By the forces that set off that motion, the phonons' mean energy is 64 meV, and so the Huang–Rhys factor is 20. That makes the band 0.67 eV wide at half its height in the cold, and 0.73 eV at 300 K. The two states' parabolas cross 0.50 eV up, which is the classical barrier to capture without light. Any error in HSE06's gap passes into these energies. Stiff modes rule the phonons' mean energy, and far softer ones the atoms' motion, so that Huang–Rhys factor can't be trusted. This isn't the light of a transition within Ag's own d or f shells, which wasn't calculated. In our one test, HSE06 put the emission of C in GaN 0.6 eV too low.", "HSE06 often makes so wide a gap too narrow, by a few tenths of an eV or, in the widest, by over 2 eV, so levels may lie further from one edge or both than is given, and one just inside the true gap may be missed.", "The functionals r²SCAN, HSE06 and DD-RSH-CAM agree that this defect can turn positive (a donor level) or negative (an acceptor level), and that it is stable at a charge of +1, 0, −1, −2 and −3. A level counts here however deep it is, and needn't dope the crystal. Of the levels that can be compared, (0/−1) differs most: r²SCAN, HSE06 and DD-RSH-CAM put it 19%, 14% and 23% of the way up their gaps, and differ by 9% of the gap. These results aren't independent: each hybrid starts from r²SCAN's structures and spins and tries no other charge, and r²SCAN takes HSE06's band edges.", "Across a series of dopants on Hf's site in this crystal, r²SCAN and HSE06 agree on the trend of the levels that both give as values. Among 7 dopants, 18 pairs of those levels have the same charges and lie at least 5% of the gap apart in some functional, and both put 18 of these pairs in the same order. That leaves out any level that one of them doesn't settle, on which they may agree less. On whether a dopant can turn positive, negative, both or neither anywhere in the gap, they agree for 7 of the 7 whose stable charges both give. DD-RSH-CAM has too few of those levels to be compared."]}, "run_times": {"this_property": ["Our DFT code, r²SCAN single point (12 atoms, 72 k-points): 15 s on 4 vCPUs (Intel Xeon).", "Our DFT code, HSE06 single point with band energies (12 atoms, 40 k-points, bands at 5 k-points): 63 s on 16 vCPUs (Intel Xeon).", "Our DFT code, r²SCAN single point with band energies (12 atoms, 126 k-points, bands at 4 k-points): 15 s on 4 vCPUs (Intel Xeon).", "Our DFT code, r²SCAN DFPT Γ-point phonons, permittivity and Born charges with their ground state (12 atoms, 72 k-points, further k-points of its own for the field's response): 29 s on 16 vCPUs (Intel Xeon).", "pydefect, finite-size charge corrections, 65 runs: 2 to 3 s each on 4 vCPUs, summing to 2.4 min.", "Its runs, timed or not, include those on the perfect crystal, and the semilocal search for the defect's structures."]}}